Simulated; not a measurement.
{"formula": "Sc2Pt2Al3Ge", "space_group": "Cm", "property": "plasma frequency and Fermi velocity", "method": {"name": "r²SCAN", "program": "The DFT code and BoltzTraP2 26.3.1", "known_error": "In our tests on 28 metals, its plasma frequencies missed the measured ones by 13% in the median and were mostly too high, most of all in the magnets Fe and FeSn, at 1.7 and 2.6 times the measured."}, "notes": ["BoltzTraP2 interpolated the bands from 1101 irreducible k-points. The sums over the Fermi surface are at 300 K, without spin–orbit coupling. The plasma frequency is Drude's, unscreened. All electrons are taken to have one mean free path λ, which isn't calculated. Correlations that make electrons heavier are left out."], "structure": {"cell": {"a": 9.781, "b": 4.183, "c": 6.676, "beta": 90.56}, "sites": [["Sc", "2a", 0, 0, 0], ["Sc", "2a", 0.1516, 0, 0.5039], ["Pt", "2a", 0.2806, 0, 0.9959], ["Pt", "2a", 0.8662, 0, 0.5053], ["Al", "2a", 0.4357, 0, 0.303], ["Al", "2a", 0.7108, 0, 0.8032], ["Al", "2a", 0.7149, 0, 0.2023], ["Ge", "2a", 0.452, 0, 0.7074]], "relaxed_in": "r²SCAN", "starting_structure": "a calculated one from the Open Quantum Materials Database"}, "values": {"plasma_frequency_eV": 3.47, "rms_fermi_velocity_1e5_m_per_s": 5.64, "resistivity_times_mean_free_path_1e-16_ohm_m2": 25.3, "lowest_plasma_frequency_eV": 2.32, "highest_plasma_frequency_eV": 4.27, "resistivity_times_mean_free_path_along_best_axis_1e-16_ohm_m2": 17.1, "resistivity_times_mean_free_path_along_worst_axis_1e-16_ohm_m2": 48.6}, "ground_state": {"method": "r²SCAN", "program": "dft", "energy_above_hull_meV_per_atom": 59, "magnetic_order": "none"}, "notes_on_the_results": {"notes": ["The plasma frequency is 4.27 eV along b, 3.52 at 5° from the normal to the bc plane and 2.32 at 5° from c, with a root mean square of 3.47. On their own k-mesh, these sums have 0.25 states per eV and atom at the Fermi level.", "The resistivity times λ is 17.1 × 10⁻¹⁶ Ω m² along b, 25.3 at 6° from the normal to the bc plane and 48.6 at 6° from c, with a harmonic mean of 25.3."]}, "run_times": {"this_property": ["r²SCAN single point with band energies, 5 runs (8 atoms, 320 k-points): from 12 s (bands at 164 k-points) to 24 s (bands at 1,101 k-points) on 16 vCPUs (AMD EPYC), summing to 81 s.", "BoltzTraP2, band interpolation and Boltzmann transport, 3 runs (8 atoms, 5 bands): from 7 s (164 irreducible k-points) to 10 s (1,101 irreducible k-points) on 4 vCPUs (AMD EPYC), summing to 24 s.", "Together these used 23 vCPU-minutes."]}}